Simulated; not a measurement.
{"formula": "ZnMn2CrO6", "space_group": "P1", "property": "magnetic ground state among collinear orders", "method": {"name": "r²SCAN+U (U = 1.7 eV on Mn and 1 eV on Cr)", "program": "dft", "known_error": "On oxides and halides with a U in our tests, it told rightly whether a magnet has a net moment or is an antiferromagnet in 158 of 184, missed measured ordered moments by 0.3 μB on average, and gave an order to 10 of 11 that really have none. Its competing phases and elements may have used one too. Put on one zero, their energies agreed within 0.13 meV per atom in nine of ten, but about one magnetic run in fifty ended in another state."}, "notes": ["The moments are spins alone, and a site's is that within a sphere whose radius is about 0.4 of its atom's shortest bond.", "A label such as Mn1 counts that element's sites, in the structure's order.", "The polarisation is averaged over about 0.1 eV."], "caution": "Some of these results are doubtful; see the notes after them.", "values": {"magnetic_order": "ferromagnetic", "kind_of_order_is_decided_in_this_method": false, "net_moment_μB_per_formula_unit": 10.0, "magnetisation_T": 1.18, "site_moments_μB": {"Mn1": 3.42, "Mn2": 2.87, "Cr": 2.35, "O1": -0.05, "O2": -0.06, "O3": -0.04, "O4": -0.07}, "spin_polarisation_at_fermi_level_percent": 100, "whole_band_gap_of_the_insulating_spin_eV": 3.65, "list_of_orders": [{"order": "parallel spins", "energy_meV_per_magnetic_atom": 0}, {"order": "spins opposed in none of the Cr–Mn1 pairs at 2.74 Å, none of the Cr–Mn2 pairs at 2.89 Å, half at 2.92 Å, none of the Mn1–Mn2 pairs at 3.51 Å, all at 3.54 Å and all at 3.69 Å", "energy_meV_per_magnetic_atom": 18.7}, {"order": "spins opposed in all of the Cr–Mn1 pairs at 2.74 Å, all of the Cr–Mn2 pairs at 2.89 Å, half at 2.92 Å, all of the Mn1–Mn2 pairs at 3.51 Å, none at 3.54 Å and none at 3.69 Å", "energy_meV_per_magnetic_atom": 20}, {"order": "spins opposed in all of the Cr–Mn1 pairs at 2.74 Å, none of the Cr–Mn2 pairs at 2.89 Å, half at 2.92 Å, none of the Mn1–Mn2 pairs at 3.51 Å, all at 3.54 Å and all at 3.69 Å", "energy_meV_per_magnetic_atom": 22}, {"order": "Cr opposed to Mn (spins opposed in all of the Cr–Mn1 pairs at 2.74 Å, all of the Cr–Mn2 pairs at 2.89 Å, all at 2.92 Å, none of the Mn1–Mn2 pairs at 3.51 Å, none at 3.54 Å and none at 3.69 Å)", "energy_meV_per_magnetic_atom": 31}]}, "structure": {"cell": {"a": 4.938, "b": 5.021, "c": 5.299, "alpha": 63.14, "beta": 89.59, "gamma": 61.29}, "sites": [["Zn", "1a", 0, 0, 0], ["Mn", "1a", 0.2656, 0.4667, 0.8317], ["Mn", "1a", 0.7793, 0.4397, 0.3688], ["Cr", "1a", 0.4679, 0.0592, 0.4328], ["O", "1a", 0.062, 0.2755, 0.1439], ["O", "1a", 0.1706, 0.2665, 0.6335], ["O", "1a", 0.4078, 0.5266, 0.152], ["O", "1a", 0.548, 0.5804, 0.6264], ["O", "1a", 0.6747, 0.9125, 0.162], ["O", "1a", 0.8592, 0.9733, 0.6275]], "relaxed_in": "r²SCAN+U (U = 1.7 eV on Mn and 1 eV on Cr)", "starting_structure": "a calculated one from the Alexandria database"}, "ground_state": {"method": "r²SCAN+U", "program": "dft", "energy_above_hull_meV_per_atom": 57}, "notes_on_the_results": {"notes": ["By their coarse meshes of k-points, the list's energies can be several meV off.", "The pairs that O bridges at over 140° are Mn–O–Mn at 3.74 Å (142°) and 3.92 Å (141°).", "This is the lowest state found from 32 collinear starts. The list's distances and energies, per Mn or Cr atom, are from rougher runs with fewer k-points, on the structure relaxed from parallel spins. With the two compared states relaxed and with the full k-points, the best other state (spins opposed in all of the Cr–Mn1 pairs at 2.74 Å, none of Cr–Mn2 at 2.89 Å, half at 2.92 Å, none of Mn1–Mn2 at 3.51 Å, all at 3.54 Å and all at 3.69 Å) lies 13.1 meV per Mn or Cr atom higher. The gap depends on the magnetic order: on the k-points of the final runs in r²SCAN+U, an order with opposed spins at +13.1 meV per Mn or Cr atom has a gap of about 0.7 eV, where the given order has none. The list leaves out further states, from +22 up.", "The electrons with a U may settle in several states, and this is the lowest that a search found in this cell.", "It is a half-metal, with its gap in the minority spin.", "The crystal comes out as a metal with its U, which suits insulators: a U favours moments, and an order of charges or orbitals that would open a gap can be missed."]}}